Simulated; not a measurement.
{"formula": "Na5Cr(PO4)2F2", "space_group": "P-3", "property": "electric field gradients and quadrupole couplings", "method": {"name": "r²SCAN+U (U = 1 eV on Cr)", "program": "dft", "known_error": "In our tests on 74 crystals, none a known magnet or with a U, 83 quadrupole couplings lay typically 10% from the measured ones, but small ones can be far off, and in four salts with nearly degenerate d orbitals Fe's Mössbauer splittings were mostly 1.6 to 3 times too large."}, "notes": ["The gradients are for atoms at rest. Vzz is the tensor's principal value of largest size. A coupling is the size of eQVzz/h, for the isotope's tabulated quadrupole moment Q (Stone, IAEA, INDC(NDS)-0833, 2021). A site's number counts its element's sites in the structure's order.", "The gradients are those of the magnetic state, whose order, uneven filling of the orbitals or slight distortion can give a site a gradient or an asymmetry that the structure's symmetry forbids. Where it makes a site's atoms differ, the largest is given. An NQR line leaves out the hyperfine field of that order, which would split it.", "The remaining notes are on the crystal's structure and ground state.", "A measured crystal that otherwise matches it is reported with a distortion to a lower symmetry, which the calculated one lacks.", "In our tests on oxides, the gap in r²SCAN with a U missed measured ones by 0.5 eV on average, and was about as often too wide as too narrow.", "r²SCAN+U can choose the wrong magnetic order, or give one to a crystal that really has none."], "caution": "Some of these results are doubtful; see the notes after them.", "structure": {"cell": {"a": 10.545, "c": 6.651}, "sites": [["Na", "1a", 0, 0, 0], ["Na", "1b", 0, 0, 0.5], ["Na", "2d", "1/3", "2/3", 0.0732], ["Na", "2d", "1/3", "2/3", 0.5082], ["Na", "3e", 0.5, 0, 0], ["Na", "6g", 0.1427, 0.3152, 0.2611], ["Cr", "3f", 0.5, 0, 0.5], ["P", "6g", 0.1832, 0.369, 0.7511], ["O", "6g", 0.0735, 0.6519, 0.7128], ["O", "6g", 0.0932, 0.2012, 0.7445], ["O", "6g", 0.1374, 0.434, 0.5741], ["O", "6g", 0.1711, 0.4311, 0.9521], ["F", "6g", 0.1404, 0.6236, 0.2983]], "relaxed_in": "r²SCAN+U (U = 1 eV on Cr)", "starting_structure": "a measured one from the Crystallography Open Database"}, "values": {"sites": {"Na1": {"Vzz_1e21_V_per_m2": -0.53, "asymmetry": 0.0, "Vzz_axis": "along c", "isotope": "23Na", "quadrupole_coupling_size_MHz": 1.34, "highest_NQR_line_MHz": 0.671}, "Na2": {"Vzz_1e21_V_per_m2": -0.46, "asymmetry": 0.0, "Vzz_axis": "along c", "isotope": "23Na", "quadrupole_coupling_size_MHz": 1.15, "highest_NQR_line_MHz": 0.577}, "Na3": {"Vzz_1e21_V_per_m2": 1.04, "asymmetry": 0.0, "Vzz_axis": "along c", "isotope": "23Na", "quadrupole_coupling_size_MHz": 2.61, "highest_NQR_line_MHz": 1.3}, "Na4": {"Vzz_1e21_V_per_m2": 1.58, "asymmetry": 0.0, "Vzz_axis": "along c", "isotope": "23Na", "quadrupole_coupling_size_MHz": 3.96, "highest_NQR_line_MHz": 1.98}, "Na5": {"Vzz_1e21_V_per_m2": 1.84, "asymmetry": 0.53, "Vzz_axis": "at 87° to its shortest bond (to O)", "isotope": "23Na", "quadrupole_coupling_size_MHz": 4.63, "highest_NQR_line_MHz": 2.42}, "Na6": {"Vzz_1e21_V_per_m2": -0.32, "asymmetry": 0.5, "Vzz_axis": "at 26° to its shortest bond (to F)", "isotope": "23Na", "quadrupole_coupling_size_MHz": 0.801, "highest_NQR_line_MHz": 0.417}, "Cr": {"Vzz_1e21_V_per_m2": 2.39, "asymmetry": 0.75, "isotope": "53Cr", "quadrupole_coupling_size_MHz": 8.68, "highest_NQR_line_MHz": 4.73}, "P": {"Vzz_1e21_V_per_m2": -2.51, "asymmetry": 0.97}, "O1": {"Vzz_1e21_V_per_m2": 9.95, "asymmetry": 0.28, "isotope": "17O", "quadrupole_coupling_size_MHz": 6.16, "highest_NQR_line_MHz": 1.82}, "O2": {"Vzz_1e21_V_per_m2": 8.01, "asymmetry": 0.12, "isotope": "17O", "quadrupole_coupling_size_MHz": 4.96, "highest_NQR_line_MHz": 1.48}, "O3": {"Vzz_1e21_V_per_m2": 9.83, "asymmetry": 0.21, "isotope": "17O", "quadrupole_coupling_size_MHz": 6.09, "highest_NQR_line_MHz": 1.81}, "O4": {"Vzz_1e21_V_per_m2": 7.96, "asymmetry": 0.06, "isotope": "17O", "quadrupole_coupling_size_MHz": 4.93, "highest_NQR_line_MHz": 1.48}, "F": {"Vzz_1e21_V_per_m2": 7.51, "asymmetry": 0.18}}}, "ground_state": {"method": "r²SCAN+U", "program": "dft", "energy_above_hull_meV_per_atom": 0, "magnetic_order": "ferromagnetic", "kind_of_order_is_decided_in_this_method": false}, "notes_on_the_results": {"notes": ["Where the asymmetry is near 1, Vzz's sign and axis say little.", "The remaining notes are on the crystal's structure and ground state.", "The crystal's relaxation began in space group P3 with 54 atoms in the primitive cell, and ended within 0.03 Å of the higher symmetry of space group P-3.", "The magnetic order is undecided, since the lowest states are too close to rank with confidence."]}, "run_times": {"this_property": ["r²SCAN+U single point with electric field gradients (54 atoms, 72 k-points, spin-polarised): 73 s on 16 vCPUs (AMD EPYC)."]}}